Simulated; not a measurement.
{"formula": "GaCrF5", "space_group": "C2/c", "property": "magnetic ground state among collinear orders", "method": {"name": "r²SCAN+U (U = 1 eV on Cr)", "program": "dft", "known_error": "On oxides and halides with a U in our tests, it told rightly whether a magnet has a net moment or is an antiferromagnet in 158 of 184, missed measured ordered moments by 0.3 μB on average, and gave an order to 10 of 11 that really have none. Its competing phases and elements may have used any of our builds. Put on one zero, their energies agreed within 0.13 meV per atom in nine of ten, but about one magnetic run in fifty ended in another state."}, "notes": ["The moments are spins alone, and a site's is that within a sphere whose radius is about 0.4 of its atom's shortest bond.", "In our tests on five chlorides and bromides, the gap in r²SCAN with a U was up to 1.5 eV too narrow. We have tested no fluoride, whose gap may be several eV too narrow."], "caution": "Some of these results are doubtful; see the notes after them.", "structure": {"cell": {"a": 8.5, "b": 6.272, "c": 7.484, "beta": 116.08}, "sites": [["Ga", "4a", 0, 0, 0], ["Cr", "4e", 0, 0.4842, 0.25], ["F", "4e", 0, 0.0324, 0.25], ["F", "8f", 0.008, 0.2992, 0.9898], ["F", "8f", 0.2453, 0.0146, 0.6236]], "relaxed_in": "r²SCAN+U (U = 1 eV on Cr)", "starting_structure": "a calculated one from the Alexandria database"}, "values": {"magnetic_order": "antiferromagnetic", "kind_of_order_is_decided_in_this_method": true, "net_moment_μB_per_formula_unit": 0.0, "site_moments_μB": {"Cr": [3.11, -3.11]}, "list_of_orders": [{"order": "spins opposed in all of the Cr–Cr pairs at 3.75 Å and half at 5.17 Å", "energy_meV_per_magnetic_atom": -1.4}, {"order": "spins opposed in all of the Cr–Cr pairs at 3.75 Å and none at 5.17 Å", "energy_meV_per_magnetic_atom": -1.4}, {"order": "the ground state's order (spins opposed in all of the Cr–Cr pairs at 3.75 Å and all at 5.17 Å)", "energy_meV_per_magnetic_atom": -1.4}, {"order": "spins opposed in half of the Cr–Cr pairs at 3.75 Å and all at 5.17 Å", "energy_meV_per_magnetic_atom": -0.7}, {"order": "parallel spins", "energy_meV_per_magnetic_atom": 0}]}, "ground_state": {"method": "r²SCAN+U", "program": "dft", "energy_above_hull_meV_per_atom": 60}, "notes_on_the_results": {"notes": ["By their coarse meshes of k-points, the list's energies can be several meV off.", "Spins are opposed in all of the Cr–Cr pairs at 3.75 Å and in all at 5.17 Å. The spins form alternating (001) layers, 3.4 Å apart.", "This is the lowest state found from ten collinear starts. The list's distances and energies, per Cr, are from rougher runs with fewer k-points, on the structure relaxed from parallel spins. With the full k-points, and relaxed only where that promised a gain, this state lies 1.4 meV per Cr below parallel spins. Relaxing this order promised next to no gain, so its structure is the one to which the parallel start relaxed. The list leaves out further states, from −0.7 up.", "The electrons with a U may settle in several states, and this is the lowest that a search found in this cell."]}}